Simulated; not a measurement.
{"formula": "Ba2Fe2O5", "space_group": "P4/mmm", "property": "effective masses", "method": {"name": "r²SCAN+U without spin–orbit coupling or phonons, as the bare bands' conductivity masses, averaged over each edge's carriers at 300 K", "program": "The DFT code and BoltzTraP2 26.3.1", "known_error": "We have no test on magnets, whose masses depend strongly on the functional and the U."}, "notes": ["A carrier's mass is the harmonic mean over directions.", "The distance to the next band is the least at one k-point, among the states within 0.1 eV of the edge.", "The moments are held in their order, which a real crystal may have lost at 300 K. Another order, even of nearly the same energy, can halve or double a heavy mass.", "Values are capped at 50 mₑ. A heavier mass is only rough, and the interpolation's noise can make it far too light.", "These masses can depend strongly on the U, and with the same U two codes differed by a quarter in one of our tests. Real carriers in such a crystal may hop as small polarons, which are left out.", "The remaining notes are on the crystal's structure and ground state.", "In our tests on oxides, the gap in r²SCAN with a U missed measured ones by 0.5 eV on average, and was about as often too wide as too narrow.", "r²SCAN+U can choose the wrong magnetic order, or give one to a crystal that really has none."], "caution": "The crystal's structure or ground state is in some doubt; see the notes after the results.", "structure": {"cell": {"a": 3.983, "c": 8.133}, "sites": [["Ba", "1a", 0, 0, 0], ["Ba", "1b", 0, 0, 0.5], ["Fe", "2h", 0.5, 0.5, 0.2322], ["O", "1c", 0.5, 0.5, 0], ["O", "4i", 0, 0.5, 0.2706]], "relaxed_in": "r²SCAN+U (U = 2.5 eV on Fe)", "starting_structure": "a calculated one from the Materials Project"}, "values": {"electron_mass_mₑ": 0.8, "electron_masses_by_direction_mₑ": {"in the ab plane": 0.95, "along c": 0.61}, "electron_density_of_states_mass_mₑ": 0.81, "effective_density_of_conduction_states_at_300_K_per_cm3": 1.8e+19, "distance_to_the_next_conduction_band_of_its_spin_eV": 0.84, "hole_mass_mₑ": 1.3, "hole_masses_by_direction_mₑ": {"in the ab plane": 0.88, "along c": "over 50"}, "hole_density_of_states_mass_mₑ": 6.8, "effective_density_of_valence_states_at_300_K_per_cm3": 4.5e+20, "distance_to_the_next_valence_band_of_its_spin_eV": 0.0}, "ground_state": {"method": "r²SCAN+U", "program": "dft", "energy_above_hull_meV_per_atom": 44, "magnetic_order": "antiferromagnetic"}, "notes_on_the_results": {"notes": ["Holes: 0.88 mₑ in the ab plane and 99 along c, with a harmonic mean of 1.31. Their density-of-states mass, with all bands and valleys, is 6.83 mₑ. At the edge's own wavevector, the next band of its spin lies 0.06 eV lower. Among the states within 0.1 eV of the edge, that vertical distance falls to zero.", "The magnetic cell is twice as large as the crystal's primitive cell. That folds the bands, so the next band can be the same one, brought from another wavevector.", "The remaining notes are on the crystal's structure and ground state.", "The crystal lies 44 meV per atom above another structure of this formula, one from the Materials Project in space group P2_1/c."]}, "run_times": {"this_property": ["r²SCAN+U single point with band energies, 6 runs (18 atoms, 150 k-points, spin-polarised): from 13 s (bands at 30 k-points) to 40 s (bands at 320 k-points) on 16 vCPUs (AMD EPYC), summing to 2.7 min.", "BoltzTraP2, band interpolation and Boltzmann transport (18 atoms, 10 bands, 418 irreducible k-points): 12 s on 4 vCPUs (AMD EPYC).", "Together these used 44 vCPU-minutes."]}}